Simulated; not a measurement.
{"formula": "Na2AgF6", "space_group": "P2_1/c", "property": "refractive index and optical absorption", "method": {"name": "r²SCAN by independent particles, moved to HSE06's gap, without excitons, local fields, phonons or spin–orbit coupling", "program": "dft", "known_error": "We have no test on magnets, and in our tests on 54 other crystals with direct gaps over 1.2 eV, it missed the refractive index measured below the gap by 3% on average."}, "notes": ["The onsets share the error of HSE06's gap. We have no test on such magnets, and in our tests on 44 magnetic insulators of 3d metals HSE06 missed the measured gap by 0.7 eV on average.", "The remaining notes are on the crystal's structure and ground state.", "r²SCAN can choose the wrong magnetic order, or give one to a crystal that really has none."], "caution": "Some of these results are doubtful; see the notes after them.", "values": {"refractive_index_at_long_wavelengths": 1.73, "electronic_permittivity": 2.98, "refractive_index_at_589_nm": 1.82, "refractive_index_at_589_nm_by_polarisation": {"along b": 1.78, "along c": 1.81, "perpendicular to the bc plane": 1.88}, "birefringence_at_long_wavelengths": 0.076, "birefringence_at_589_nm": 0.102, "abbe_number": null, "onset_of_direct_absorption_at_1_per_μm_eV": 2.67, "onset_above_band_gap_eV": 0.31, "onset_of_direct_absorption_at_10_per_μm_eV": 3.86, "direct_absorption_at_589_nm_per_μm": 0, "efficiency_of_an_ideal_solar_cell_0.5_μm_thick_by_direct_absorption_percent": 4.1}, "structure": {"cell": {"a": 5.716, "b": 5.689, "c": 8.85, "beta": 118.27}, "sites": [["Na", "4e", 0.3311, 0.0879, 0.7806], ["Ag", "2a", 0, 0, 0], ["F", "4e", 0.0505, 0.0828, 0.2226], ["F", "4e", 0.237, 0.7333, 0.0937], ["F", "4e", 0.3469, 0.1861, 0.0549]], "relaxed_in": "r²SCAN", "starting_structure": "a calculated one from the Alexandria database"}, "ground_state": {"method": "r²SCAN", "program": "dft", "energy_above_hull_meV_per_atom": 4, "magnetic_order": "antiferromagnetic", "kind_of_order_is_decided_in_this_method": false}, "notes_on_the_results": {"notes": ["Every transition is moved up by 1.50 eV, which makes the least direct gap 2.36 eV, as in HSE06. That is also its band gap.", "The transition across r²SCAN's least direct gap is forbidden or nearly so: its Kane energy 2|p|²/m is under 0.01 eV. No transition at that point up to 3.0 eV higher has a mean Kane energy of 1 eV.", "Direct absorption that is under 1 per μm, but can still matter in a thick piece, begins at the least direct gap of 2.36 eV.", "Some polarisation reaches 1 per μm at 2.39 eV, but from 2.46 to 2.66 eV none does, and only at 2.71 eV do they all. The first polarisation lies at 46° from a and the last at 17° from c, 78° apart. In between, the strongest absorption falls back to 0.00 per μm, at 2.57 eV.", "Up to 9 eV, the mean ε₂, smoothed by 0.1 eV, has peaks of 0.23 at 2.7 eV, 6.9 at 4.1 eV and 11 at 6.0 eV.", "The mean index rises by 0.0941 from 656 to 486 nm, for an Abbe number of 8.8, which doesn't count, since the crystal absorbs at or near those wavelengths.", "Sunlight (AM1.5G) offers 8.1 mA/cm² above the band gap of 2.36 eV, of which a film 500 nm thick on a mirror, with no reflection at its front, absorbs 2.2. With only the radiative loss of a perfect absorber with that gap, a film's efficiency would be 4.1%. That is as uncertain as the absorption near the edge.", "The shift exceeds the gap that it corrects, so the strength of the absorption near the edge is uncertain. Where that absorption is strong, the index is uncertain too, even at long wavelengths. In a magnet one shift for all transitions is crude, and those within an ion's own shell, which colour many such crystals, are missing.", "A weaker band lies below the main absorption, and the onset at 1 per μm may be either's.", "The remaining notes are on the crystal's structure and ground state.", "Learned potentials relaxed some other structures of this formula and put them higher, and DFT didn't calculate them, so one may still be lower.", "The magnetic order is undecided, since the lowest states are too close to rank with confidence.", "The gap depends on the order: in r²SCAN and on the same k-points, another state, with a net moment of 1.0 μB per formula unit, has a gap that is 0.08 eV narrower.", "Without a U, the gap in r²SCAN of a compound with moments on an open d shell can be several times too narrow."]}, "run_times": {"this_property": ["HSE06 single point with band energies (36 atoms, 18 k-points, bands at 7 k-points, spin-polarised): 60 s on 32 vCPUs (Intel Xeon).", "r²SCAN single point with independent-particle optics (36 atoms, 96 k-points, 48-point k-mesh for the optics, 266 bands, k·p interpolation between the k-points, spin-polarised): 1.7 min on 16 vCPUs (Intel Xeon).", "r²SCAN single point with independent-particle optics (36 atoms, 96 k-points, 1 k-point for the optics, 46 empty bands, spin-polarised): 59 s on 16 vCPUs (AMD EPYC).", "Together these used 75 vCPU-minutes."]}}